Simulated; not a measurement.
{"formula": "Ca5Sb3O", "space_group": "I4/mcm", "property": "Raman spectrum", "method": {"name": "harmonic modes at Γ, from force constants by displacements in r²SCAN+rVV10", "program": "The DFT code, with our own scripts for the modes and their symmetries", "known_error": "In our tests on 8 metals, half of 23 measured Raman lines were met within 2.1%, but three were 13 to 15% off."}, "notes": ["Only a few kinds of bond are examined in naming a mode's motion, so it may also stretch others.", "The lines' areas aren't calculated.", "The k-points can move a metal's low modes far: in our tests a denser mesh raised one by half in one metal, and made a large imaginary one real in another.", "Wavevectors q are in the reciprocal axes of the conventional cell.", "The values leave out spin–orbit coupling."], "caution": "Some of these results are doubtful; see the notes after them.", "structure": {"cell": {"a": 8.186, "c": 14.391}, "sites": [["Ca", "4c", 0, 0, 0], ["Ca", "16l", 0.1473, 0.6473, 0.153], ["Sb", "4a", 0, 0, 0.25], ["Sb", "8h", 0.3536, 0.8536, 0], ["O", "4b", 0, 0.5, 0.25]], "relaxed_in": "r²SCAN+rVV10", "starting_structure": "a calculated one from the Alexandria database"}, "values": {"lines_allowed_by_symmetry": 15, "strongest_line_cm-1": null, "strongest_line_percent_of_area": null, "strongest_line_efficiency_1e-9_per_cm_per_sr": null, "total_efficiency_1e-9_per_cm_per_sr": null, "lines": [{"frequency_cm-1": 49, "symmetry": "B2g", "kinetic_energy_and_motion": "Sb 86%"}, {"frequency_cm-1": 74, "symmetry": "Eg", "kinetic_energy_and_motion": "Sb 59%, Ca 35%"}, {"frequency_cm-1": 88, "symmetry": "Eg", "kinetic_energy_and_motion": "Sb 99%"}, {"frequency_cm-1": 106, "symmetry": "A1g", "kinetic_energy_and_motion": "Sb 98%"}, {"frequency_cm-1": 107, "symmetry": "B1g", "kinetic_energy_and_motion": "Sb 81%, Ca 19%"}, {"frequency_cm-1": 136, "symmetry": "Eg", "kinetic_energy_and_motion": "Ca 68%, Sb 31%"}, {"frequency_cm-1": 140, "symmetry": "B1g", "kinetic_energy_and_motion": "Ca 81%, Sb 19%"}, {"frequency_cm-1": 152, "symmetry": "Eg", "kinetic_energy_and_motion": "Ca 84%"}, {"frequency_cm-1": 156, "symmetry": "B2g", "kinetic_energy_and_motion": "Ca 79%"}, {"frequency_cm-1": 189, "symmetry": "Eg", "kinetic_energy_and_motion": "Ca 94%"}, {"frequency_cm-1": 222, "symmetry": "A1g", "kinetic_energy_and_motion": "Ca 98%"}, {"frequency_cm-1": 232, "symmetry": "B2g", "kinetic_energy_and_motion": "Ca 95%"}, {"frequency_cm-1": 297, "symmetry": "A1g", "kinetic_energy_and_motion": "Ca 100%"}, {"frequency_cm-1": 395, "symmetry": "Eg", "kinetic_energy_and_motion": "O 82%, Ca 18%; stretches Ca–O"}, {"frequency_cm-1": 439, "symmetry": "B2g", "kinetic_energy_and_motion": "O 87%; stretches Ca–O"}], "optical_modes_by_where_symmetry_allows_them": {"Raman": "3A1g + 2B1g + 4B2g + 6Eg", "infrared": "5A2u + 8Eu", "neither Raman nor infrared": "2A1u + 3A2g + 3B1u + B2u"}}, "ground_state": {"method": "r²SCAN+rVV10", "program": "dft", "energy_above_hull_meV_per_atom": 32, "magnetic_order": "none"}, "notes_on_the_results": {"notes": ["In r²SCAN+rVV10 the crystal has no gap, so any laser would be in resonance.", "Its harmonic spectrum, by frozen waves, has a mode of 34i cm⁻¹ at q = (1/2, 0, 1/2), so the crystal may distort at 0 K, and all of this is for the undistorted structure."]}, "run_times": {"this_property": ["r²SCAN+rVV10 finite-difference Γ-point phonons with their ground state (18 atoms, 200 k-points): 47 min on 16 vCPUs (Intel Xeon)."]}}